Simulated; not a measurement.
{"formula": "TaNbFe", "space_group": "I4mm", "property": "electric field gradients and quadrupole couplings", "method": {"name": "r²SCAN", "program": "dft", "known_error": "In our tests on 74 crystals, none a known magnet or with a U, 83 quadrupole couplings lay typically 10% from the measured ones, but small ones can be far off, and in four salts with nearly degenerate d orbitals Fe's Mössbauer splittings were mostly 1.6 to 3 times too large."}, "notes": ["The gradients are for atoms at rest. Vzz is the tensor's principal value of largest size. A coupling is the size of eQVzz/h, for the isotope's tabulated quadrupole moment Q (Stone, IAEA, INDC(NDS)-0833, 2021).", "Spin–orbit coupling is left out, which can move the gradients at and beside Ta. In our tests it moved some heavy elements' by next to nothing, and Bi's in Bi₂Se₃ by over half.", "The gradients are those of the magnetic state, whose order, uneven filling of the orbitals or slight distortion can give a site a gradient or an asymmetry that the structure's symmetry forbids. Where it makes a site's atoms differ, the largest is given. An NQR line leaves out the hyperfine field of that order, which would split it.", "The remaining notes are on the crystal's structure and ground state.", "r²SCAN puts the magnetic metals Cr, Fe and Co too low in energy beside many of their compounds, so one that has been made can seem unstable, most of all where that element is among its competing phases.", "r²SCAN can give a metal moments that are too large, or that the real one lacks, and can choose the wrong order."], "caution": "Some of these results are doubtful; see the notes after them.", "values": {"sites": {"Ta": {"Vzz_1e21_V_per_m2": 3.83, "asymmetry": 0.0, "isotope": "181Ta", "quadrupole_coupling_size_MHz": 294, "highest_NQR_line_MHz": 63.0}, "Nb": {"Vzz_1e21_V_per_m2": 0.79, "asymmetry": 0.0, "Vzz_axis": "along c", "isotope": "93Nb", "quadrupole_coupling_size_MHz": 6.13, "highest_NQR_line_MHz": 1.02}, "Fe": {"Vzz_1e21_V_per_m2": -3.49, "asymmetry": 0.0}}}, "structure": {"cell": {"a": 3.112, "c": 9.842}, "sites": [["Ta", "2a", 0, 0, 0], ["Nb", "2a", 0, 0, 0.3115], ["Fe", "2a", 0, 0, 0.6536]], "relaxed_in": "r²SCAN", "starting_structure": "a calculated one from the Alexandria database"}, "ground_state": {"method": "r²SCAN", "program": "dft", "energy_above_hull_meV_per_atom": 75, "magnetic_order": "ferromagnetic"}, "notes_on_the_results": {"notes": ["By Löwdin's projections, Nb's d orbitals hold 4.39 electrons, and dxy + dx²−y² − (dxz + dyz)/2 − dz² is −0.04, with z along the axis of Vzz. These counts move charge from anions to cations, so they compare only between sites with like neighbours, and to about 0.03 electron. A positive imbalance makes Vzz more positive, but uneven p orbitals, which aren't counted, often outweigh it.", "At Ta and Fe, a coarser mesh of k-points may change the gradient by up to a quarter, or by 0.04 × 10²¹ V/m² where it is small."]}, "run_times": {"this_property": ["r²SCAN single point with electric field gradients, 2 runs (3 atoms, spin-polarised): 39 s (9,000 k-points) and 2.3 min (21,600 k-points) on 16 vCPUs (Intel Xeon).", "r²SCAN single point (3 atoms, 4,608 k-points, spin-polarised): 91 s on 4 vCPUs (Intel Xeon).", "Together these used 54 vCPU-minutes."]}}